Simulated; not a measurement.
{"formula": "Dy5Sb3", "space_group": "P6_3/mcm", "property": "magnetic ground state among collinear orders", "method": {"name": "r²SCAN+rVV10", "program": "our DFT code", "known_error": "On metals with no moment on V to Ni or in an f shell in our tests, it told rightly whether a magnet has a net moment or is an antiferromagnet in 4 of 7, gave moments to 7 of 18 that have no magnetic order, and made weak magnets' moments several times too large. Its competing phases and elements may have used any of our builds. Put on one zero, their energies agreed within 0.13 meV per atom in nine of ten, but about one magnetic run in fifty ended in another state."}, "notes": ["The moments are spins alone, and a site's is that within a sphere whose radius is about 0.4 of its atom's shortest bond.", "A label such as Dy1 counts that element's sites, in the structure's order.", "The values with spin–orbit coupling rest on a further run, with no atom moved and the spins started along c. All the others leave it out. That run, and the one without it on the same k-points, are VASP's in r²SCAN, since our DFT code can't add it with our PAW files that hold 4f electrons in the core. VASP's hold them there too.", "Dy is calculated as trivalent, with its 4f electrons held in the core, so their moment and levels are left out. Its PAW file is pslibrary's, regenerated with an added f projector that was set by agreement with VASP.", "The ground state's values with spin–orbit coupling are our DFT code's without it, plus the changes that VASP finds in r²SCAN, since our DFT code can't add it with our PAW files that hold 4f electrons in the core."], "caution": "Some of these results are doubtful; see the notes after them.", "values": {"magnetic_order_without_4f_moments": "antiferromagnetic", "kind_of_order_is_decided_in_this_method": false, "net_moment_without_4f_moments_μB_per_formula_unit": 0.0, "site_moments_without_4f_moments_μB": {"Dy1": [0.17, -0.17]}, "with_spin_orbit": {"sizes_of_spin_moments_without_4f_moments_μB": {"Dy": {"from": 0.0, "to": 0.17}}}, "without_it_on_the_same_k_points": {"sizes_of_spin_moments_without_4f_moments_μB": {"Dy": {"from": 0.0, "to": 0.18}}}, "list_of_orders": [{"order": "parallel spins", "energy_meV_per_magnetic_atom": 0}, {"order": "the ground state's order (spins opposed in all of the Dy1–Dy1 pairs at 5.15 Å)", "energy_meV_per_magnetic_atom": 1.4}, {"order": "no moments", "energy_meV_per_magnetic_atom": 7.4}]}, "structure": {"cell": {"a": 8.915, "c": 6.239}, "sites": [["Dy", "4d", "1/3", "2/3", 0], ["Dy", "6g", 0.2479, 0, 0.25], ["Sb", "6g", 0.6123, 0, 0.25]], "relaxed_in": "r²SCAN+rVV10", "starting_structure": "a calculated one from the Materials Project"}, "ground_state": {"method": "r²SCAN+rVV10", "program": "our DFT code", "energy_above_hull_meV_per_atom": 0}, "notes_on_the_results": {"notes": ["By their coarse meshes of k-points, the list's energies can be several meV off.", "Its only moments lie outside the 4f shells of Dy. The real crystal's order would be set by the 4f moments, which are left out.", "Learned potentials relaxed some other structures of this formula and put them higher, and DFT didn't calculate them, so one may still be lower.", "The magnetic order is undecided, since the lowest states are too close to rank with confidence. One of them has a net moment of 0.9 μB per formula unit, and the values are for another. Spins are parallel out to 3.12 Å, and opposed in all of the Dy1–Dy1 pairs at 5.15 Å and in all at 6.02 Å. The spins form alternating (100) layers, 2.6 to 5.1 Å apart. DFT often gives a metal weak moments, outside its 4f shells, that the real one lacks, so this one's may not be real. In the real crystal, ordered 4f spins can induce such weak moments, and set their order.", "This is the lowest state found from 14 collinear starts. The list's distances and energies, per magnetic atom, are from rougher runs with fewer k-points, on the structure relaxed from parallel spins. With the full k-points, and relaxed only where that promised a gain, this state lies 0.3 meV per magnetic atom below parallel spins. Relaxing this order promised next to no gain, so its structure is the one to which the parallel start relaxed. The atoms that count as magnetic here are 2/5 of the Dy."]}}